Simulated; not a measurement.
{"material": "Ir(111) on SnO₂(100) (rutile structure)", "family": "metal films on oxides and halides", "design": {"metal": "Ir(111)", "substrate": "SnO2(100)"}, "interface": "Ir(111) on SnO₂(100) (rutile structure)", "metal_structure": "fcc", "model": "A clean film on a clean face, at 0 K. It is strained to a common cell with at least six of its atoms to a layer, and never to a smaller one or a multiple of that, even where the two lattices match, so it usually meets the face at many different sites. The work of adhesion is the work to part them, or twice the metal's surface energy if that is less. The contact angle follows from it by the Young–Dupré equation.", "method": "r²SCAN+rVV10 with PAW at 450 eV, in the DFT code. The learned potential PET-MAD searched for the face's reconstruction and the film's placing, and DFT relaxed the lowest that it found, with the ceramic's lower half held and the film's outer layers rigid. There is no dipole correction. Each material's crystal and surface energy, and an insulator's band edges, were calculated once beforehand, and aren't among this design's timed runs.", "check_against_measurements": {"summary": "The work of adhesion was compared with published wetting, mostly read at second hand (Harding 1970, Ogino 1973, Li 1992, Gladkikh 2015, and others). Nearly all is of liquid drops, whose works were divided by 0.78, the median ratio of the liquids' measured tensions to the calculated surface energies. On 46 pairs, changes were 0.73 J/m² off, against 0.84 for predicting none, but changes of substrate alone were no better than predicting none, and Fe, Co and Ni on silica came out about 1 J/m² too low. So the least change is supported only for a change of metal. A single contact angle, fitted to all pairs, does better, at 0.60. Pairs that reacted in the laboratory were left out, though some are allowed here, such as Ti on MgO. The angle was not scored, and the height and the barrier are unchecked. Three pairs that were found later, on Y₂O₃ and BaTiO₃, were missed by 0.4 to 0.6 J/m², and leave those figures nearly as they are. Only 16 of the listed crystals were compared, so the rest are unchecked, as are films of Sb, Bi and compounds.", "properties": {"work of adhesion": {"bar": "missed, with an error in a change of 0.73 J/m² where at most 0.45 was allowed, and 73% of signs right where 80% were needed", "least_change_taken_as_resolved": "0.8 J/m²"}}, "failed": {"a work of adhesion's change between two substrates": "an error in a change of 0.68 J/m², against a bar of 0.45 and 0.60 for predicting no change"}}, "warnings": ["A barrier below about 1 eV may be no barrier at all, since r²SCAN's Fermi level stops near its own conduction edge, which lies up to 0.8 eV below HSE06's."], "work_of_adhesion_J_per_m2": 1.62, "work_to_part_J_per_m2": 1.62, "work_to_part_before_sides_relax_J_per_m2": 2.81, "work_to_part_by_PET_MAD_J_per_m2": 1.01, "given_back_as_sides_relax_J_per_m2": {"film": 0.06, "ceramic": 1.13}, "contact_angle_degrees": 116, "metal_surface_energy_J_per_m2": 2.91, "ceramic_surface_energy_mean_of_both_faces_J_per_m2": 1.69, "first_layer_above_highest_ceramic_atom_angstrom": 1.83, "first_layer_to_nearest_ceramic_atom": {"Ir–O": {"least_angstrom": 2.0, "mean_angstrom": 2.6, "film_atoms": 12, "film_atoms_near_the_least": 5, "near_means_within_angstrom": 0.35}, "Ir–Sn": {"least_angstrom": 2.76, "mean_angstrom": 3.03, "film_atoms": 12, "film_atoms_near_the_least": 8, "near_means_within_angstrom": 0.35}}, "in_the_top_angstrom_of_a_cell_of_the_bare_face": "1 O", "area_angstrom2": 75.9, "film_principal_strains": [0.0106, -0.0172], "angle_as_laid_between_film_shortest_in_plane_bond_and_face_shortest_repeat_degrees": 0.0, "k_mesh": [5, 2, 1], "electron_barrier_with_HSE06_edges_eV": 0.45, "ceramic_HSE06_gap_on_its_mesh_eV": 2.92, "barrier_range_over_the_middle_atoms_eV": 0.36, "barrier_definition": "The bulk's HSE06 conduction edge, lined up on the electrostatic potential at the slab's middle atoms, less the slab's r²SCAN+rVV10 Fermi level. The range is the span of those atoms' line-ups. That span is between single sites of a thin, relaxed slab, and isn't the mean's error. In 173 test designs the innermost atoms alone moved the mean by at most about 0.25 eV.", "bulk_HSE06_and_r2SCAN_edges_seconds_on_16_CPUs": 33, "structure_relaxed_by_PET_MAD": {"cell_angstrom": [[-4.746, 0.0, 0.0], [0.0, -15.987, 0.0], [0.0, 0.0, 28.512]], "elements": ["O", "O", "O", "O", "O", "Sn", "Sn", "Sn", "Sn", "Sn", "O", "O", "O", "O", "O", "O", "O", "O", "O", "O", "Sn", "Sn", "Sn", "Sn", "Sn", "O", "O", "O", "O", "O", "O", "O", "O", "O", "O", "Sn", "Sn", "Sn", "Sn", "Sn", "O", "O", "O", "O", "O", "O", "O", "O", "O", "O", "Sn", "Sn", "Sn", "Sn", "Sn", "O", "O", "O", "O", "O", "Ir", "Ir", "Ir", "Ir", "Ir", "Ir", "Ir", "Ir", "Ir", "Ir", "Ir", "Ir", "Ir", "Ir", "Ir", "Ir", "Ir", "Ir", "Ir", "Ir", "Ir", "Ir", "Ir", "Ir", "Ir", "Ir", "Ir", "Ir", "Ir", "Ir", "Ir", "Ir", "Ir", "Ir", "Ir", "Ir", "Ir", "Ir", "Ir", "Ir", "Ir", "Ir", "Ir", "Ir", "Ir", "Ir", "Ir", "Ir"], "positions_angstrom": [[-4.074, -11.191, 5.5], [-4.074, -7.993, 5.5], [-4.074, -4.796, 5.5], [-4.074, -1.598, 5.5], [-4.074, -14.388, 5.5], [-4.683, -12.789, 6.531], [-4.683, -9.592, 6.531], [-4.683, -6.394, 6.531], [-4.683, -3.197, 6.531], [-4.683, -15.987, 6.531], [-1.045, -11.191, 7.392], [-1.045, -7.993, 7.392], [-1.045, -4.796, 7.392], [-1.045, -1.598, 7.392], [-1.045, -14.388, 7.392], [-3.343, -12.79, 8.046], [-3.343, -9.592, 8.046], [-3.343, -6.395, 8.046], [-3.343, -3.197, 8.046], [-3.343, 0.0, 8.046], [-2.374, -11.191, 8.936], [-2.374, -7.994, 8.936], [-2.374, -4.796, 8.936], [-2.374, -1.599, 8.936], [-2.374, -14.388, 8.936], [-1.451, -12.79, 9.857], [-1.451, -9.592, 9.857], [-1.451, -6.395, 9.857], [-1.451, -3.197, 9.857], [-1.451, 0.0, 9.857], [-3.808, -11.191, 10.416], [-3.793, -7.983, 10.462], [-3.812, -4.797, 10.474], [-3.796, -1.606, 10.446], [-3.808, -14.386, 10.411], [-0.016, -12.792, 11.306], [-0.015, -9.606, 11.315], [-0.004, -6.398, 11.377], [-0.008, -3.192, 11.366], [-0.012, 0.012, 11.307], [-0.994, -11.206, 12.157], [-0.97, -8.016, 12.206], [-0.928, -4.797, 12.339], [-0.981, -1.572, 12.174], [-0.994, -14.381, 12.153], [-3.321, -12.799, 12.792], [-3.325, -9.642, 12.818], [-3.302, -6.391, 12.94], [-3.294, -3.182, 12.89], [-3.326, 0.045, 12.808], [-2.356, -11.244, 13.704], [-2.368, -8.079, 13.723], [-2.321, -4.766, 13.862], [-2.364, -1.514, 13.704], [-2.352, -14.358, 13.703], [-1.084, -12.809, 14.378], [-1.102, -9.749, 14.4], [-1.107, -6.669, 14.544], [-1.066, -2.91, 14.472], [-1.098, 0.118, 14.391], [-5.603, -7.462, 16.418], [-3.257, -6.192, 16.502], [-5.618, -10.128, 16.368], [-3.238, -8.806, 16.362], [-5.618, -12.855, 16.368], [-3.243, -11.5, 16.348], [-5.616, -15.592, 16.369], [-3.242, -14.224, 16.346], [-5.595, -18.28, 16.389], [-3.236, -16.931, 16.357], [-5.566, -20.866, 16.547], [-3.234, -19.586, 16.428], [-2.439, -7.562, 18.623], [-4.805, -6.226, 18.67], [-2.452, -10.214, 18.584], [-4.837, -8.875, 18.587], [-2.452, -12.871, 18.568], [-4.835, -11.532, 18.567], [-2.45, -15.532, 18.577], [-4.835, -14.207, 18.565], [-2.442, -18.187, 18.603], [-4.836, -16.866, 18.581], [-2.447, -20.859, 18.664], [-4.808, -19.514, 18.648], [-4.004, -7.542, 20.798], [-1.631, -6.21, 20.798], [-4.004, -10.207, 20.798], [-1.631, -8.875, 20.798], [-4.004, -12.872, 20.798], [-1.631, -11.539, 20.798], [-4.004, -15.536, 20.798], [-1.631, -14.204, 20.798], [-4.004, -18.201, 20.798], [-1.631, -16.868, 20.798], [-4.004, -20.865, 20.798], [-1.631, -19.533, 20.798], [-5.586, -7.542, 23.012], [-3.213, -6.21, 23.012], [-5.586, -10.207, 23.012], [-3.213, -8.875, 23.012], [-5.586, -12.872, 23.012], [-3.213, -11.539, 23.012], [-5.586, -15.536, 23.012], [-3.213, -14.204, 23.012], [-5.586, -18.2, 23.012], [-3.213, -16.868, 23.012], [-5.586, -20.865, 23.012], [-3.213, -19.533, 23.012]]}, "structure_relaxed_by_DFT": {"cell_angstrom": [[-4.746, 0.0, 0.0], [0.0, -15.987, 0.0], [0.0, 0.0, 28.512]], "elements": ["O", "O", "O", "O", "O", "Sn", "Sn", "Sn", "Sn", "Sn", "O", "O", "O", "O", "O", "O", "O", "O", "O", "O", "Sn", "Sn", "Sn", "Sn", "Sn", "O", "O", "O", "O", "O", "O", "O", "O", "O", "O", "Sn", "Sn", "Sn", "Sn", "Sn", "O", "O", "O", "O", "O", "O", "O", "O", "O", "O", "Sn", "Sn", "Sn", "Sn", "Sn", "O", "O", "O", "O", "O", "Ir", "Ir", "Ir", "Ir", "Ir", "Ir", "Ir", "Ir", "Ir", "Ir", "Ir", "Ir", "Ir", "Ir", "Ir", "Ir", "Ir", "Ir", "Ir", "Ir", "Ir", "Ir", "Ir", "Ir", "Ir", "Ir", "Ir", "Ir", "Ir", "Ir", "Ir", "Ir", "Ir", "Ir", "Ir", "Ir", "Ir", "Ir", "Ir", "Ir", "Ir", "Ir", "Ir", "Ir", "Ir", "Ir", "Ir", "Ir"], "positions_angstrom": [[-4.074, -11.191, 5.5], [-4.074, -7.993, 5.5], [-4.074, -4.796, 5.5], [-4.074, -1.598, 5.5], [-4.074, -14.388, 5.5], [-4.683, -12.789, 6.531], [-4.683, -9.592, 6.531], [-4.683, -6.394, 6.531], [-4.683, -3.197, 6.531], [-4.683, -15.987, 6.531], [-1.045, -11.191, 7.392], [-1.045, -7.993, 7.392], [-1.045, -4.796, 7.392], [-1.045, -1.598, 7.392], [-1.045, -14.388, 7.392], [-3.343, -12.79, 8.046], [-3.343, -9.592, 8.046], [-3.343, -6.395, 8.046], [-3.343, -3.197, 8.046], [-3.343, 0.0, 8.046], [-2.374, -11.191, 8.936], [-2.374, -7.994, 8.936], [-2.374, -4.796, 8.936], [-2.374, -1.599, 8.936], [-2.374, -14.388, 8.936], [-1.451, -12.79, 9.857], [-1.451, -9.592, 9.857], [-1.451, -6.395, 9.857], [-1.451, -3.197, 9.857], [-1.451, 0.0, 9.857], [-3.81, -11.187, 10.397], [-3.801, -7.982, 10.438], [-3.814, -4.796, 10.45], [-3.803, -1.604, 10.42], [-3.812, -14.385, 10.39], [-0.016, -12.789, 11.296], [-0.011, -9.6, 11.313], [-0.0, -6.394, 11.364], [-0.008, -3.187, 11.35], [-0.011, 0.014, 11.298], [-1.001, -11.2, 12.126], [-0.971, -8.003, 12.199], [-0.942, -4.793, 12.298], [-0.991, -1.573, 12.15], [-1.003, -14.379, 12.119], [-3.335, -12.792, 12.775], [-3.327, -9.619, 12.809], [-3.305, -6.385, 12.919], [-3.305, -3.175, 12.864], [-3.335, 0.038, 12.791], [-2.362, -11.236, 13.685], [-2.348, -8.064, 13.728], [-2.332, -4.753, 13.812], [-2.356, -1.512, 13.696], [-2.361, -14.356, 13.682], [-1.076, -12.809, 14.31], [-1.083, -9.745, 14.348], [-1.086, -6.567, 14.512], [-1.058, -2.958, 14.415], [-1.082, 0.12, 14.328], [-5.59, -7.492, 16.37], [-3.254, -6.204, 16.403], [-5.606, -10.152, 16.311], [-3.231, -8.825, 16.321], [-5.61, -12.867, 16.295], [-3.235, -11.515, 16.304], [-5.607, -15.593, 16.301], [-3.235, -14.228, 16.302], [-5.59, -18.279, 16.334], [-3.229, -16.93, 16.312], [-5.557, -20.883, 16.445], [-3.233, -19.589, 16.347], [-2.428, -7.56, 18.544], [-4.8, -6.226, 18.592], [-2.445, -10.221, 18.508], [-4.826, -8.882, 18.516], [-2.447, -12.88, 18.491], [-4.835, -11.545, 18.49], [-2.445, -15.542, 18.498], [-4.836, -14.214, 18.487], [-2.434, -18.202, 18.526], [-4.828, -16.878, 18.503], [-2.424, -20.871, 18.563], [-4.809, -19.536, 18.56], [-3.999, -7.551, 20.725], [-1.626, -6.219, 20.725], [-3.999, -10.216, 20.725], [-1.626, -8.883, 20.725], [-3.999, -12.88, 20.725], [-1.626, -11.548, 20.725], [-3.999, -15.545, 20.725], [-1.626, -14.212, 20.725], [-3.999, -18.209, 20.725], [-1.626, -16.877, 20.725], [-3.999, -20.874, 20.725], [-1.626, -19.541, 20.725], [-5.581, -7.551, 22.938], [-3.208, -6.219, 22.938], [-5.581, -10.216, 22.938], [-3.208, -8.883, 22.938], [-5.581, -12.88, 22.938], [-3.208, -11.548, 22.938], [-5.581, -15.545, 22.938], [-3.208, -14.212, 22.938], [-5.581, -18.209, 22.938], [-3.208, -16.877, 22.938], [-5.581, -20.874, 22.938], [-3.208, -19.541, 22.938]]}, "run_times": ["search of a film's placings with PET-MAD (108 atoms): 163 s on 16 vCPUs (AMD EPYC).", "r²SCAN+rVV10 relaxation of a slab, 5 runs (48 to 108 atoms): 40 to 337 s each on 16 vCPUs (AMD EPYC).", "r²SCAN+rVV10 levels of a slab (108 atoms): 101 s on 16 vCPUs (AMD EPYC)."]}